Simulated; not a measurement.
{"formula": "USi3", "space_group": "Pm-3m", "property": "relaxed structure and ground state", "method": {"name": "LAK", "program": "VASP 6.6.1", "in_general": "The crystal is relaxed with density functional theory in VASP, a plane-wave PAW code, using LAK, a meta-GGA functional, with spin. DFT starts from a learned potential's guess (PET-MAD or PET-OMat) where that lies near the starting structure, and from the starting structure too where the guess goes far. A few collinear magnetic orders are tried wherever a moment survives, and the relaxation keeps the starting symmetry unless such an order lowers it. All this is at 0 K, for perfectly ordered crystals, without zero-point energy, spin–orbit coupling, a Hubbard U or long-range dispersion forces. VASP gives the energies, forces and stresses, and our own optimiser moves the atoms and the cell, with the stress corrected for the finite cutoff.", "caveats": ["The moments on uranium are the spins alone, without the orbital moment, which opposes the spin and is usually as large or larger. The real moments on uranium, and their order, may be quite different, and in many such metals they vanish.", "Spin–orbit coupling, which is left out, splits the 5f bands of uranium, and DFT can miss strong correlation in them, so the real states at the Fermi level may be quite different."]}, "notes": ["The moments on uranium are the spins alone, without the orbital moment, which opposes the spin and is usually as large or larger. The real moments on uranium, and their order, may be quite different, and in many such metals they vanish.", "Uranium has no stable isotope, so this crystal is radioactive."], "caution": "Some of these results are doubtful; see the notes after them.", "structure": {"cell": {"a": 4.048}, "sites": [["U", "1a", 0, 0, 0], ["Si", "3c", 0, 0.5, 0.5]], "relaxed_in": "LAK", "starting_structure": "a measured one from the Crystallography Open Database", "before_relaxation": {"space_group": "Pm-3m", "cell": {"a": 4.036}, "sites": [["U", "1a", 0, 0, 0], ["Si", "3c", 0, 0.5, 0.5]]}}, "values": {"volume_Å3_per_atom": 16.58, "density_g_per_cm3": 8.07, "formation_energy_eV_per_atom": -0.216, "band_gap_eV": 0.0, "magnetic_order": "antiferromagnetic", "net_spin_moment_μB_per_formula_unit": 0.0, "largest_atomic_spin_moment_μB": 1.37}, "measured": ["Measured at an unlisted temperature: a = 4.036 Å (Fiz.-Khim. Splavov Tugoplavkikh Soedin. Toriem Uranom, page 123, 1972; COD 1539619). The relaxed volume is 0.9% larger."], "notes_on_the_results": {"notes": ["Relaxed USi₃: space group Pm-3m, 4 atoms in the primitive cell, 16.58 Å³ per atom, 8.07 g/cm³", "Neighbours: U has 12 Si at 2.86 Å [cuboctahedron]. Si has 4 U at 2.86 Å and 8 Si at 2.86 Å [cuboctahedron].", "Formation energy: −0.216 eV per atom, from distorted γ-U (space group Fmmm, antiferromagnetic in LAK, unlike the real metal; LAK puts this form 40 meV per atom lower than α-U) and Si (space group Fd-3m).", "Magnetism: antiferromagnetic, with no net moment. Spins are opposed in 1/3 of the U–U pairs at 4.05 Å and in 2/3 at 5.72 Å. The spins form alternating (100) layers, 4.0 Å apart. The moments within atomic spheres, whose radii are about 0.4 of each atom's shortest bond and so grow with it, are U ±1.37 μB.", "This is the lowest state found from seven collinear starts. On the structure relaxed from parallel spins, rougher runs with fewer k-points give the states these energies in meV per U, by the share of U–U pairs that are opposed: 2/3 at 4.03 Å, −85; this order (1/3 at 4.03 Å), −81; half at 4.03 Å, −60; all at 4.03 Å, −10.0; parallel (0.7 μB on U), 0. With each relaxed and with the full k-points, this state lies 93 meV per U below the state without moments. The order that is lowest in the list ends 2.8 meV per U above this one. The list leaves out the state without moments, which lies at +8.5.", "The fillings of the 5f orbitals in these states weren't compared, so some of the difference between them may not be a coupling of the spins. A test from parallel spins can end in the filling that they have here, and so can't rule that out.", "This order strains the crystal by up to 1.1%, which is averaged out in the structure above.", "Band gap (LAK): none, so it is a metal. The density of states at the Fermi level, averaged over about 0.1 eV, is 0.46 per eV per atom. Spin–orbit coupling, which is left out, splits the 5f bands of uranium, and DFT can miss strong correlation in them, so the real states at the Fermi level may be quite different."]}, "run_times": {"this_calculation": ["VASP, LAK single point, 12 runs (light settings): from 21 s (4 atoms, 5×5×5 k-mesh, spin-polarised) to 12 min (16 atoms, 128 k-points, spin-polarised) on 4 vCPUs, summing to 29 min.", "VASP, LAK single point, 2 runs (8 atoms, 1,024 k-points, spin-polarised): 5.2 to 5.5 min each on 16 vCPUs (AMD EPYC).", "The learned potential PET-OMat, finite-difference Hessian to precondition DFT's relaxation, 10 runs: from 6 s (4 atoms) to 11 s (8 atoms) on 4 vCPUs (Intel Xeon), summing to 77 s.", "VASP, LAK relaxation, 3 runs (4 atoms, 500 k-points, spin-polarised, 2 steps): 2.3 to 8.8 min each on 4 vCPUs (AMD EPYC), summing to 14 min.", "VASP, LAK relaxation, 7 runs (spin-polarised): from 2.0 min (4 atoms, 13×13×13 k-mesh, 3 steps) to 9.5 min (8 atoms, 1,024 k-points, 3 steps) on 16 vCPUs, summing to 33 min.", "VASP, LAK single point with band energies (8 atoms, 1,024 k-points, bands at 108 k-points, spin-polarised): 6.6 min on 16 vCPUs (Intel Xeon).", "Together these used 16 vCPU-hours."]}}